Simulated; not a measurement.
{"material": "amorphous SiO₂/largely crystalline HfO₂ with an oxide layer of 75% Sc and 25% Ag", "family": "dipole layers between amorphous silica and largely crystalline hafnia", "design": {"dopant": "Sc", "codopant": "Ag", "share": 25}, "added_cations_1e14_per_cm2": {"Ag": 1.81, "Sc": 5.44}, "method": "Learned potentials made this structure. NEP89 quenched the two films, and PET-MAD relaxed them, and then, with every mass set to 25 u, melted the middle of the stack at 5000 K, held it at 3200 K for 4.5 ps, cooled it to 1400 K in 9 ps and then to 100 K, and relaxed it. r²SCAN at 500 eV (PAW, Γ point, dipole correction) then relaxed it for up to 12 steps, towards 0.12 eV/Å. Atoms tagged 0 stayed where the potentials put them, and those tagged 2 moved as one body. The undoped stacks' and crystalline oxides' values were calculated beforehand in the DFT code, with the same PAW files. A threshold shift is the vacuum step of a blank, which is the same stack with a layer of HfO₂, less this stack's.", "check_against_measurements": "This method missed its check: for six elements, differences between mean shifts were 0.32 V off, where 0.25 was allowed and predicting no change gives 0.44. That supports a large change's direction, and not its size. The other quantities are unchecked. No measured shift was compared for Ag. Measured with Sc alone, in other stacks: −0.05 V for a whole film of its oxide, with fixed charge taken out (Adachi et al., ECS Transactions 11(4), 157, 2007).", "limits": "There is no silicon channel, gate metal or fixed charge, and the layer was put at the interface by hand. The potentials have no explicit long-range electrostatics. PET-MAD's energies favour large dipoles more than r²SCAN's do, so it probably exaggerates differences between layers. The slab's free faces can set its gap. The melt's height is fixed by an assumed volume for each oxide, which the added thickness mostly repeats.", "note": "This is one small glass. Its step scatters from glass to glass by 0.6 to 1.2 V, depending on the layer, so only the mean of many is a prediction. A state's shares are as the DFT code divides it among the atoms, and another division would give other shares.", "zero_of_the_shifts": "The blank only adds HfO₂ to HfO₂, which should shift nothing, yet its vacuum step lies 0.26 ± 0.05 V from that of the stack with no layer, for an unknown cause. So the zero of these shifts is unsure by about that much, and those from the blank were mostly more negative than the measured ones.", "threshold_shift_of_all_cells_V": {"mean": -0.388, "standard_error": 0.074, "cells": 125, "mean_from_the_stack_with_no_layer": -0.122}, "r2SCAN": {"vacuum_step_hafnia_less_silica_eV": -0.725, "slab_gap_eV": 2.979, "highest_filled_state_shares": {"Si": 0.01, "O": 0.49, "Hf": 0.0, "Sc": 0.03, "Ag": 0.46}, "lowest_empty_state_shares": {"Si": 0.01, "O": 0.41, "Hf": 0.29, "Sc": 0.03, "Ag": 0.26}, "threshold_shift_V": -0.755, "largest_force_left_eV_per_angstrom": 0.107, "dopants": {"Ag": {"effective_coordination_number": 4.97, "oxygen_bond_angstrom": 2.451, "share_of_its_oxygens_on_Si": 0.58, "share_of_its_oxygens_on_Hf": 0.42}, "Sc": {"effective_coordination_number": 4.65, "oxygen_bond_angstrom": 2.053, "share_of_its_oxygens_on_Si": 0.5, "share_of_its_oxygens_on_Hf": 0.59}}, "Si_O_Si_bridges": 41, "oxygens_on_one_Si": 14, "O_O_bonds": 0}, "structure_from_the_learned_potentials": {"cell_angstrom": [10.5, 10.5, 29.0], "elements": "Si O Si O O O O O O Si O O Si O O O Si O O O Si O O O Si O O O O O Si O Si Si Si Si Si Si O O O O O Si Si O O O Si O O Si O Si Si O O Si O Si O O O O Si O O O O O Si O O Hf O O O O O O O O Hf Hf O Hf O O Hf O O O O O O O O O Hf Hf Hf Hf Hf Hf Hf O Hf O O O O O Hf Hf Hf Hf O O O Hf O O O Hf O O O Hf O O O O O Hf Hf O O O O Hf O Hf O O Sc O O O Sc Ag O O Sc Sc O Ag O Sc O O O Sc", "tags": "001010011000010001111111000001010000111000110110110101100110010001101110211221221112112121212112221212111221111211212211222211222212122112121221111111111111111111", "positions_angstrom": [[4.132, 8.754, 6.097], [2.688, 8.373, 5.395], [5.347, 0.931, 14.674], [7.721, 10.191, 6.458], [0.578, 10.163, 14.785], [3.812, 10.216, 6.705], [1.936, 1.716, 6.215], [3.994, 3.208, 10.287], [5.006, 1.004, 13.086], [5.612, 3.394, 6.809], [0.353, 2.418, 8.305], [10.269, 0.332, 6.811], [8.254, 7.881, 8.632], [9.105, 2.966, 10.485], [8.756, 3.938, 8.067], [3.432, 5.638, 8.515], [9.342, 2.672, 8.898], [1.414, 6.447, 10.169], [1.618, 2.351, 10.662], [7.703, 5.142, 11.688], [6.78, 6.246, 10.894], [5.751, 5.336, 10.037], [6.574, 1.974, 14.941], [5.823, 7.284, 11.681], [0.407, 1.832, 6.767], [3.043, 1.366, 8.484], [9.001, 9.326, 8.615], [4.945, 4.82, 6.385], [0.233, 7.231, 5.716], [0.453, 2.221, 13.827], [9.237, 6.753, 6.155], [3.623, 7.707, 10.099], [8.638, 3.799, 6.44], [2.546, 6.866, 9.14], [3.883, 5.871, 6.96], [1.753, 7.31, 6.242], [4.205, 7.662, 11.643], [3.776, 0.199, 12.414], [3.584, 0.662, 10.894], [9.83, 2.774, 5.939], [2.514, 5.866, 6.065], [5.71, 3.415, 8.413], [4.978, 3.879, 17.642], [1.387, 1.034, 14.466], [7.04, 8.724, 6.239], [1.791, 8.163, 16.006], [4.223, 1.452, 15.666], [8.46, 1.379, 8.42], [5.464, 3.739, 9.95], [6.542, 2.979, 10.9], [4.424, 7.41, 6.985], [8.123, 1.946, 14.406], [5.634, 8.903, 5.435], [0.741, 8.51, 14.853], [7.925, 3.506, 11.57], [9.16, 6.843, 7.778], [8.917, 5.226, 5.727], [3.012, 1.914, 10.038], [7.863, 7.167, 10.029], [3.354, 1.25, 6.916], [6.888, 8.104, 7.76], [10.394, 4.895, 11.782], [7.098, 3.296, 6.143], [4.581, 2.198, 6.404], [8.854, 0.055, 7.57], [7.129, 8.14, 16.223], [2.506, 0.612, 13.379], [1.863, 7.658, 7.862], [1.032, 7.716, 13.519], [4.034, 9.113, 12.357], [5.56, 8.63, 15.952], [8.114, 7.74, 5.492], [9.3, 1.517, 23.551], [8.916, 6.525, 16.238], [8.301, 4.908, 19.935], [6.491, 1.514, 23.601], [9.301, 5.019, 23.548], [8.164, 8.58, 20.01], [1.561, 3.266, 21.789], [4.056, 8.515, 23.552], [1.995, 4.699, 16.15], [2.591, 3.1, 18.115], [1.562, 8.521, 18.031], [0.095, 10.264, 23.178], [0.183, 1.496, 19.538], [4.143, 3.033, 19.429], [4.051, 1.522, 23.547], [1.901, 4.672, 13.417], [7.928, 1.516, 22.078], [4.423, 4.648, 15.12], [4.092, 6.765, 21.592], [7.393, 5.28, 15.955], [9.307, 8.518, 23.551], [5.408, 8.622, 19.854], [5.183, 9.248, 17.434], [4.048, 5.019, 23.552], [6.49, 5.015, 23.602], [4.086, 3.273, 21.592], [0.221, 3.614, 15.563], [5.345, 6.766, 23.178], [5.608, 5.517, 16.529], [2.68, 5.017, 22.076], [9.509, 3.267, 19.534], [9.591, 6.638, 19.531], [4.121, 6.94, 19.529], [6.811, 3.266, 21.788], [0.098, 6.766, 23.173], [8.229, 6.876, 18.118], [7.998, 10.102, 17.879], [8.223, 1.632, 19.866], [0.123, 8.49, 19.468], [9.337, 3.265, 21.594], [1.621, 5.028, 18.2], [6.87, 8.376, 18.432], [7.928, 5.016, 22.077], [9.411, 10.319, 19.395], [9.34, 10.264, 21.594], [1.241, 5.017, 23.599], [2.684, 10.219, 18.005], [4.21, 10.255, 19.369], [1.241, 1.515, 23.605], [6.497, 8.518, 23.603], [6.814, 10.265, 21.786], [5.34, 3.266, 23.176], [9.976, 5.324, 15.113], [8.482, 0.384, 14.39], [6.816, 6.767, 21.791], [5.348, 10.264, 23.176], [1.564, 10.266, 21.789], [4.091, 10.263, 21.595], [0.146, 6.486, 17.667], [9.341, 6.768, 21.591], [5.63, 6.57, 18.281], [2.683, 8.517, 22.078], [2.677, 1.517, 22.078], [3.384, 6.607, 12.556], [3.232, 5.003, 19.847], [1.567, 6.768, 21.784], [0.372, 4.965, 19.797], [0.091, 3.265, 23.178], [0.076, 10.238, 17.558], [7.933, 8.516, 22.079], [1.248, 8.515, 23.601], [2.845, 8.534, 19.895], [3.032, 5.917, 14.544], [8.238, 2.798, 12.986], [8.965, 2.585, 15.637], [2.939, 1.441, 19.974], [9.026, 10.034, 16.063], [9.974, 5.452, 9.627], [5.604, 9.834, 14.894], [9.696, 8.229, 15.405], [1.246, 6.259, 12.192], [1.477, 1.324, 18.064], [2.725, 6.778, 18.068], [6.986, 1.951, 17.584], [5.305, 1.423, 19.056], [0.91, 3.34, 12.191], [4.752, 7.254, 15.571], [1.664, 1.836, 15.894], [10.487, 3.541, 17.64], [3.538, 3.176, 16.22]]}, "structure_after_r2SCAN": {"cell_angstrom": [10.5, 10.5, 29.0], "elements": "Si O Si O O O O O O Si O O Si O O O Si O O O Si O O O Si O O O O O Si O Si Si Si Si Si Si O O O O O Si Si O O O Si O O Si O Si Si O O Si O Si O O O O Si O O O O O Si O O Hf O O O O O O O O Hf Hf O Hf O O Hf O O O O O O O O O Hf Hf Hf Hf Hf Hf Hf O Hf O O O O O Hf Hf Hf Hf O O O Hf O O O Hf O O O Hf O O O O O Hf Hf O O O O Hf O Hf O O Sc O O O Sc Ag O O Sc Sc O Ag O Sc O O O Sc", "tags": "001010011000010001111111000001010000111000110110110101100110010001101110211221221112112121212112221212111221111211212211222211222212122112121221111111111111111111", "positions_angstrom": [[4.132, 8.754, 6.097], [2.688, 8.373, 5.395], [5.552, 0.783, 14.547], [7.721, 10.191, 6.458], [0.844, 10.032, 14.641], [3.812, 10.216, 6.705], [1.936, 1.716, 6.215], [4.004, 3.227, 10.288], [5.191, 0.922, 12.97], [5.612, 3.394, 6.809], [0.353, 2.418, 8.305], [10.269, 0.332, 6.811], [8.254, 7.881, 8.632], [9.113, 2.957, 10.474], [8.756, 3.938, 8.067], [3.432, 5.638, 8.515], [9.342, 2.672, 8.898], [1.407, 6.388, 10.121], [1.661, 2.249, 10.649], [7.712, 5.156, 11.703], [6.79, 6.246, 10.894], [5.766, 5.338, 10.034], [6.726, 1.871, 14.847], [5.829, 7.282, 11.672], [0.407, 1.832, 6.767], [3.043, 1.366, 8.484], [9.001, 9.326, 8.615], [4.945, 4.82, 6.385], [0.233, 7.231, 5.716], [0.501, 2.09, 13.737], [9.237, 6.753, 6.155], [3.613, 7.707, 10.096], [8.638, 3.799, 6.44], [2.546, 6.866, 9.14], [3.883, 5.871, 6.96], [1.753, 7.31, 6.242], [4.213, 7.643, 11.629], [3.922, 0.189, 12.298], [3.773, 0.652, 10.781], [9.83, 2.774, 5.939], [2.514, 5.866, 6.065], [5.71, 3.415, 8.413], [5.291, 3.696, 17.377], [1.532, 0.95, 14.3], [7.04, 8.724, 6.239], [2.072, 7.795, 15.536], [4.393, 1.208, 15.54], [8.46, 1.379, 8.42], [5.483, 3.74, 9.954], [6.568, 2.999, 10.913], [4.424, 7.41, 6.985], [8.286, 1.919, 14.362], [5.634, 8.903, 5.435], [0.953, 8.386, 14.527], [7.964, 3.525, 11.57], [9.16, 6.843, 7.778], [8.917, 5.226, 5.727], [3.073, 1.9, 10.022], [7.864, 7.165, 10.024], [3.354, 1.25, 6.916], [6.888, 8.104, 7.76], [10.39, 4.836, 11.746], [7.098, 3.296, 6.143], [4.581, 2.198, 6.404], [8.854, 0.055, 7.57], [7.506, 8.072, 16.006], [2.647, 0.691, 13.188], [1.863, 7.658, 7.862], [0.954, 7.858, 13.046], [4.059, 9.094, 12.326], [5.915, 8.504, 15.758], [8.114, 7.74, 5.492], [9.75, 1.277, 23.306], [9.169, 6.391, 15.972], [8.686, 4.682, 19.692], [6.941, 1.275, 23.357], [9.751, 4.78, 23.304], [8.606, 8.3, 19.765], [2.011, 3.026, 21.545], [4.506, 8.276, 23.308], [2.258, 4.504, 15.964], [2.924, 2.879, 17.894], [1.899, 8.223, 17.711], [0.545, 10.024, 22.933], [0.58, 1.278, 19.242], [4.52, 2.795, 19.165], [4.501, 1.282, 23.302], [1.985, 4.552, 13.301], [8.378, 1.277, 21.834], [4.618, 4.538, 14.894], [4.542, 6.525, 21.348], [7.628, 5.227, 15.574], [9.757, 8.278, 23.307], [5.815, 8.392, 19.638], [5.568, 9.102, 17.253], [4.498, 4.78, 23.308], [6.94, 4.775, 23.358], [4.536, 3.033, 21.348], [0.448, 3.493, 15.417], [5.795, 6.526, 22.933], [5.873, 5.362, 16.255], [3.13, 4.778, 21.832], [9.889, 3.056, 19.303], [9.971, 6.441, 19.282], [4.509, 6.713, 19.283], [7.261, 3.027, 21.544], [0.548, 6.526, 22.929], [8.581, 6.633, 17.869], [8.363, 9.909, 17.732], [8.634, 1.409, 19.645], [0.563, 8.276, 19.228], [9.787, 3.025, 21.35], [1.988, 4.816, 18.017], [7.257, 8.163, 18.232], [8.378, 4.777, 21.833], [9.842, 10.092, 19.159], [9.79, 10.025, 21.349], [1.692, 4.777, 23.355], [3.049, 9.913, 17.712], [4.602, 10.012, 19.083], [1.691, 1.276, 23.361], [6.947, 8.278, 23.359], [7.264, 10.026, 21.541], [5.791, 3.027, 22.931], [10.289, 5.223, 14.904], [8.728, 0.376, 14.329], [7.266, 6.528, 21.547], [5.798, 10.025, 22.932], [2.014, 10.027, 21.545], [4.541, 10.023, 21.35], [0.555, 6.348, 17.458], [9.791, 6.528, 21.347], [6.01, 6.385, 18.018], [3.134, 8.278, 21.833], [3.127, 1.277, 21.834], [3.404, 6.58, 12.538], [3.619, 4.783, 19.606], [2.017, 6.528, 21.539], [0.762, 4.78, 19.607], [0.541, 3.025, 22.934], [0.432, 9.976, 17.308], [8.383, 8.277, 21.834], [1.698, 8.275, 23.356], [3.255, 8.288, 19.634], [3.148, 5.798, 14.482], [8.343, 2.796, 12.958], [9.084, 2.611, 15.598], [3.341, 1.179, 19.7], [9.278, 9.849, 15.894], [9.928, 5.452, 9.636], [5.912, 9.705, 14.698], [9.971, 8.088, 15.198], [1.291, 6.168, 12.116], [1.894, 1.042, 17.803], [3.142, 6.542, 17.764], [7.468, 1.866, 17.464], [5.686, 1.208, 18.779], [0.903, 3.268, 12.119], [5.099, 7.142, 15.397], [1.874, 1.729, 15.708], [10.791, 3.452, 17.453], [3.822, 3.018, 15.987]]}, "run_times": ["melt and quench of 2 cells with the learned potential PET-MAD, 64 runs (162 atoms): 1,986 to 4,595 s each on 4 vCPUs (AMD EPYC, Intel Xeon).", "r²SCAN relaxation, 125 runs (162 atoms): 136 to 668 s each on 16 vCPUs (AMD EPYC, Intel Xeon).", "HSE06 single point, 4 runs (162 atoms): 524 to 683 s each on 16 vCPUs (AMD EPYC)."]}